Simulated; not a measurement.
{"formula": "Bi2CuPdO6", "space_group": "P2_1/c", "property": "magnetic ground state among collinear orders", "method": {"name": "r²SCAN", "program": "dft", "known_error": "On insulators without a U in our tests, it told rightly whether a magnet has a net moment or is an antiferromagnet in 124 of 135, missed measured ordered moments by 0.4 μB on average, and gave an order to 9 of 22 that really have none. Its competing phases and elements may have used any of our builds. Put on one zero, their energies agreed within 0.13 meV per atom in nine of ten, but about one magnetic run in fifty ended in another state."}, "notes": ["The moments are spins alone, and a site's is that within a sphere whose radius is about 0.4 of its atom's shortest bond.", "A label such as O1 counts that element's sites, in the structure's order.", "The values with spin–orbit coupling rest on a further run, with no atom moved and the spins started along c. All the others leave it out.", "r²SCAN binds monovalent Cu in oxides too weakly against divalent Cu and the metal, by about 0.1 eV for each Cu atom in our test against measurement. So it makes Cu₂O unstable against CuO and Cu, though the real one is stable."], "caution": "Some of these results are doubtful; see the notes after them.", "structure": {"cell": {"a": 5.393, "b": 5.467, "c": 10.169, "beta": 122.34}, "sites": [["Bi", "4e", 0.213, 0.0578, 0.7185], ["Cu", "2a", 0, 0, 0], ["Pd", "2d", 0.5, 0, 0.5], ["O", "4e", 0.1668, 0.1917, 0.4879], ["O", "4e", 0.2135, 0.7131, 0.4338], ["O", "4e", 0.3641, 0.0459, 0.2752]], "relaxed_in": "r²SCAN", "starting_structure": "a calculated one from the Alexandria database"}, "values": {"magnetic_order": "antiferromagnetic", "kind_of_order_is_decided_in_this_method": true, "net_moment_μB_per_formula_unit": 0.0, "site_moments_μB": {"Cu": [0.54, -0.54], "O1": [0.03, -0.03], "O2": [0.05, -0.05]}, "with_spin_orbit": {"sizes_of_spin_moments_μB": {"Cu": 0.54}}, "without_it_on_the_same_k_points": {"sizes_of_spin_moments_μB": {"Cu": 0.55}}, "list_of_orders": [{"order": "spins opposed in all of the Cu–Cu pairs at 5.39 Å, all at 5.48 Å, half at 5.75 Å and half at 5.77 Å", "energy_meV_per_magnetic_atom": -17.0}, {"order": "the ground state's order (spins opposed in all of the Cu–Cu pairs at 5.39 Å, none at 5.48 Å, all at 5.75 Å and none at 5.77 Å)", "energy_meV_per_magnetic_atom": -16.2}, {"order": "spins opposed in all of the Cu–Cu pairs at 5.39 Å, none at 5.48 Å, half at 5.75 Å and half at 5.77 Å", "energy_meV_per_magnetic_atom": -15.0}, {"order": "spins opposed in all of the Cu–Cu pairs at 5.39 Å, none at 5.48 Å, none at 5.75 Å and all at 5.77 Å", "energy_meV_per_magnetic_atom": -14.1}, {"order": "parallel spins", "energy_meV_per_magnetic_atom": 0}]}, "ground_state": {"method": "r²SCAN", "program": "dft", "energy_above_hull_meV_per_atom": 60}, "notes_on_the_results": {"notes": ["By their coarse meshes of k-points, the list's energies can be several meV off.", "Spins are opposed in all of the Cu–Cu pairs at 5.39 Å and in none at 5.47 Å. The spins form alternating (100) layers, 4.6 Å apart.", "This is the lowest state found from nine collinear starts. The list's distances and energies, per Cu, are from rougher runs with fewer k-points, on the structure relaxed from parallel spins. With the two compared states relaxed and with the full k-points, this state lies 17.2 meV per Cu below parallel spins. The order that is lowest in the list has no final run to set against this one, so the pattern of the opposed spins is in doubt. The list leaves out further states, from −10.0 up.", "The ground state's band edges weren't searched for again with spin–orbit coupling, so its gap with that may be too wide.", "Without a U, the gap in r²SCAN of a compound with moments on an open d shell can be several times too narrow."]}}